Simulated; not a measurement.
{"formula": "LaMg5Ge2", "space_group": "Immm", "property": "optical response and colour of a metal", "method": {"name": "r²SCAN", "program": "dft", "known_error": "In our tests on 21 metals, its reflectance near 633 nm missed the measured one by 4 percentage points in the median, but by 19 to 28 in copper, TiN and AuAl₂, and in an earlier test by 38 in VN."}, "notes": ["The spectrum is that of independent particles, without local fields or spin–orbit coupling. The free electrons' damping isn't calculated, but taken as 0.1 eV. The transitions between bands are smeared by 0.1 eV, and their lifetimes, which would smooth peaks and dips, are left out.", "A reflectance is a flat surface's at normal incidence, and the colour is that of its mirror reflection in daylight. They and ε are means over polarisations. The film is free-standing and has that mean ε, and the sunlight is AM1.5G. The sphere is far smaller than the wavelength, and a value for a range is a mean over photon energy. The dip is the lowest clear local minimum from 390 to 750 nm, and its place is only rough.", "r²SCAN misplaces the f levels of La, so the transitions from or to them are unreliable.", "The lowest plasmon is taken as the first energy at which ε₁ rises through zero with an ε₂ under 2, or under 5 if that zero is sharp. The strongest peak of energy loss can lie far higher. Over 8 eV ε₁ often grazes zero, so the plasmon can be many eV wide, and another zero could have counted. Its energy hasn't been tested against measurement."], "values": {"unscreened_plasma_energy_of_free_electrons_eV": 3.34, "least_unscreened_plasma_energy_over_polarisations_eV": 2.11, "polarisation_of_plasmon_and_onset": "along b", "lowest_plasmon_eV": 12.47, "interband_onset_eV": null, "reflectance_percent": {"450 nm": 57, "550 nm": 53, "633 nm": 56, "650 nm": 57}, "permittivity_at_633_nm": {"ε1": -2.4, "ε2": 18}, "dip_in_reflectance": {"wavelength_nm": 540, "reflectance_percent": 53}, "interband_ε2": {"0.5 eV": 56, "0.75 eV": 54, "1 eV": 37, "1.25 eV": 28, "1.5 eV": 26, "2 eV": 18, "3 eV": 17, "5 eV": 5.0}, "plasmonic_quality_−ε1/ε2_at_633_nm": 0.13, "colour_CIELAB": {"L*": 78, "a*": 3, "b*": -3, "C*": 5}, "sunlight_absorbed_by_an_opaque_piece_percent": 40, "daylight_through_a_10_nm_film_percent": 25, "width_of_hyperbolic_range_eV": 0.0, "absorption_of_a_small_sphere_in_water_um2_per_um3": {"400 to 700 nm": 14, "700 to 1350 nm": 4.5}, "mean_interband_ε2_from_800_to_2500_nm": 39}, "structure": {"cell": {"a": 4.254, "b": 8.309, "c": 10.281}, "sites": [["La", "2a", 0, 0, 0], ["Mg", "2d", 0.5, 0, 0.5], ["Mg", "8l", 0, 0.1835, 0.3475], ["Ge", "4j", 0.5, 0, 0.2321]], "relaxed_in": "r²SCAN", "starting_structure": "a calculated one from the Alexandria database"}, "ground_state": {"method": "r²SCAN", "program": "dft", "energy_above_hull_meV_per_atom": 60, "magnetic_order": "none"}, "notes_on_the_results": {"notes": ["The free electrons' plasma energy is 3.34 eV (3.5 along a, 4.1 along b and 2.1 along c). The plasmon is given for light polarised along b, where the crystal conducts best. With the transitions between bands, the lowest plasmon lies at 12.47 eV, where that polarisation's ε₁ rises through zero and ε₂, with the free electrons' part, is 0.24.", "For light polarised along b, the ε₂ of the transitions between bands is already over 1 at 0.3 eV, the lowest energy that is looked at, so no onset is given. A clear window, in which it stays under 1 just above the plasmon, is looked for only where the plasmon lies under 5 eV.", "At 633 nm, by axis, ε is −1.3 + 22i along a, −9.4 + 16i along b and 3.5 + 17i along c. Depending on the polarisation, it reflects 56% along a, 64% along b and 48% along c, a contrast of 16 points.", "The absorption of a small sphere of it in water has no strong, clear peak between 0.5 and 5 eV, but rises to 81 μm² per μm³ by 5 eV. The sphere's plasmon needs ε₁ near −3.5 and a small ε₂.", "From 0.3 eV, the lowest energy that is looked at, to 2.80 eV, ε₁ is negative for one polarisation and positive for another. But to count as hyperbolic it has to be larger in size than ε₂ in both, and no such range is 0.05 eV wide. Within that stretch it comes nearest at 1.32 eV, where ε is 12 + 23i along a, −21 + 32i along b and 3.1 + 27i along c."]}, "run_times": {"this_property": ["r²SCAN single point with independent-particle optics (8 atoms, 360 k-points, 110 bands, k·p interpolation between the k-points): 67 s on 4 vCPUs (AMD EPYC)."]}}